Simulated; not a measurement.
{"formula": "SrCuMgF6", "space_group": "C2/c", "property": "magnetic ground state among collinear orders", "method": {"name": "r²SCAN+U (U = 3 eV on Cu)", "program": "dft", "known_error": "It can choose the wrong order, or give one to a crystal that really has none, and on three antiferromagnets of divalent Cu in our tests, r²SCAN with a U made the strongest coupling 1.3 to 1.9 times the measured one. Its competing phases and elements may have used one too. Put on one zero, their energies agreed within 0.13 meV per atom in nine of ten, but about one magnetic run in fifty ended in another state."}, "notes": ["The moments are spins alone, and a site's is that within a sphere whose radius is about 0.4 of its atom's shortest bond.", "A label such as F2 counts that element's sites, in the structure's order.", "In our tests on five chlorides and bromides, the gap in r²SCAN with a U was up to 1.5 eV too narrow. We have tested no fluoride, whose gap may be several eV too narrow.", "With a U, an order of the d orbitals can distort a crystal far more than it really does."], "caution": "Some of these results are doubtful; see the notes after them.", "values": {"magnetic_order": "ferromagnetic", "kind_of_order_is_decided_in_this_method": false, "net_moment_μB_per_formula_unit": 1.0, "magnetisation_T": 0.094, "site_moments_μB": {"Cu": 0.82, "F2": 0.05}}, "structure": {"cell": {"a": 5.166, "b": 9.246, "c": 10.43, "beta": 91.26}, "sites": [["Sr", "4a", 0, 0, 0], ["Cu", "4e", 0, 0.334, 0.25], ["Mg", "4e", 0, 0.6658, 0.25], ["F", "8f", 0.1371, 0.4908, 0.6436], ["F", "8f", 0.1879, 0.1799, 0.6502], ["F", "8f", 0.1897, 0.184, 0.1389]], "relaxed_in": "r²SCAN+U (U = 3 eV on Cu)", "starting_structure": "a calculated one from the Alexandria database"}, "ground_state": {"method": "r²SCAN+U", "program": "dft", "energy_above_hull_meV_per_atom": 39}, "notes_on_the_results": {"notes": ["The lowest orders that were compared lie within 1 meV per magnetic atom of each other, so in this method the crystal would order only below about 10 K, if at all, unless other pairs of spins couple more strongly.", "The crystal's relaxation began in space group P-31c with 18 atoms in the primitive cell, and didn't keep that symmetry.", "The magnetic order is undecided, since the lowest states are too close to rank with confidence. One of them has opposed spins and no net moment, and the values are for another.", "This is the lowest state found from 11 collinear starts. With the full k-points, and relaxed only where that promised a gain, the best other state, in which the share of Cu–Cu pairs that are opposed is none at 5.17 Å, all at 5.97 Å and all at 6.05 Å, lies within 0.1 meV per Cu of it. The gap depends on the order: in r²SCAN+U and on the same k-points, another state, with opposed spins and no net moment, has a gap that is 0.06 eV wider.", "The electrons with a U may settle in several states, and this is the lowest that a search found in this cell. The orbitals with a U have less symmetry than the starting structure, and the atoms were free to follow. A run that starts from free atoms' orbitals, with high parallel spins, ends instead in a metal. That lies 66 meV per atom above the lowest state that a search of the orbitals finds, with both on a starting guess that a learned potential had relaxed and DFT hadn't."]}}